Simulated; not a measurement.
{"property": "formation energy and charge levels of a defect in a 2D semiconductor or insulator", "host": "monolayer WS₂ (2H) under 2% biaxial compression", "formula": "WS2", "defect": "an adatom of Al", "symbol": "Al_ad", "series": ["Adatoms on monolayer WS₂ under 2% biaxial compression, with what is put in changing", "Al_ad in monolayer WS₂, with the biaxial strain changing"], "method": "Plane-wave PAW DFT in our DFT code, on a free-standing monolayer that repeats only in its plane, with no symmetry and no vibrations. r²SCAN+rVV10 made 81 rough relaxations in a cell of 48 sites at one k-point, from different sites, remade bonds, random moves and net spins, and from the lowest neutral shapes among 120 relaxations in a learned potential. The search had no starts from the learned potential PET-MAD. In 3,051 other cases its starts gave a neutral form over 0.1 eV (4% of a typical gap) below the other first starts' in 1.0%, and such a form of another defect in 2.4%. That test covered only neutral states. r²SCAN+rVV10 relaxed the lowest few at each charge in the main cell of 108 sites at Γ, and HSE06, which has no dispersion here, relaxed the lowest few of those, and each charge's shape at the next. r²SCAN+rVV10 also tried HSE06's lowest. rev-vdW-DF2 relaxed only r²SCAN+rVV10's lowest, or failing that HSE06's. Each of these three functionals has its own lattice, which is strained and held. Forces were brought under 0.025 eV/Å. The charges from −2 to +2 were tried. The screened hybrid is a single point on HSE06's structure. It is r²SCAN with a share of exact exchange that follows the sheet's calculated screening, from 7% at short range to 100% at long range. Spin–orbit coupling is only in the values that name it, which are single points with any moment along the normal. Each listed charge's lowest state in the main cell was tested by our DFT code's search for lower electronic states. A charged cell is corrected to a lone defect by our own form of the dielectric-slab correction (after Komsa and others, Phys. Rev. X 4, 031044), with r²SCAN+rVV10's static polarisabilities and the far atoms' potentials.", "lab_check_and_known_error": "This kind missed its lab check for levels, sites and ionisation energies, and passed it for the type of doping. The levels were measured by tunnelling in Mo and W dichalcogenides on substrates, while these sheets are free, and are themselves uncertain by 0.1 to 0.35 eV. With spin–orbit shifts added, HSE06's one-electron levels missed 21 measured depths by 0.30 eV on average (14% of the gap, against a mark of 10%), mostly by being shallower, and ordered 87% of clearly different pairs rightly. Its charge transition levels missed 12 by 0.29 eV (15%), the screened hybrid's by 0.27 (14%), and both ordered only 55% rightly. HSE06 had the measured type of doping in 24 of 26 cases, and the site, shape or spin in 10 of 14, some of them measured on thicker crystals, and two hosts' ionisation energies missed by 3% on average. Before doubtful measurements were set aside those were 25 of 29, 10 of 15 and, for three hosts, 6%. No formation energy was checked against a measurement. In r²SCAN+rVV10, and mostly in Mo and W dichalcogenides, a cell about twice as large moved formation energies and levels by 0.02 eV on average (under 1% of the mean energy or gap), though a shallow carrier's can move by 0.2. In that functional VASP repeated 49 formation energies to 0.02 eV on average (0.7% of their mean size), and 99 levels to under 0.01 eV (0.3% of the gap). In 59 cases from across this kind, a search with three times the starts found an HSE06 state that was over 0.1 eV lower (4% of a typical gap) at 10 of 195 charges, by up to 0.85 eV, though at none in a Mo or W dichalcogenide.", "definitions": "A defect counts as named while its guests stay near their sites and no other atom leaves its own by most of a bond. Other defects of the same atoms, such as swaps, weren't searched in full. Charge transition levels are thermodynamic, between the lowest shapes and spins found at each charge, and include the weakly screened energy of charging a sheet in vacuum. Of the band gaps, only the screened hybrid's and G₀W₀'s have that energy too, so a level just beyond another method's edge (a negative depth) can be inside a free sheet's gap. The screened hybrid's depths can be a few tenths of an eV too large, as its gap is mostly wider than G₀W₀'s and lacks spin–orbit coupling. A substrate or a dielectric would narrow the gap, and make donors and acceptors shallower. A carrier spreads over the cell if its mean weight on the outer half of the atoms is over 60% of that on all. A charge that is only such a carrier isn't counted, and a method that doesn't hold a charge has no value for its levels. A defect that is positive at mid-gap acts as a donor, and one that is negative as an acceptor, while a neutral one may still be a deep trap. There two charges are given where a level lies within 0.1 eV, and a neutral defect's spread carrier counts as given up. The screening length is 2π times the in-plane polarisability. One-electron levels are Kohn–Sham eigenvalues above that method's valence band, aligned by the far atoms with no charge correction. They're among the ten bands on either side of the last filled one, less those that spread over the cell. Without spin or spin–orbit coupling each holds two electrons. HSE06's solid reservoirs have r²SCAN+rVV10's cells, which are scaled to its own minimum unless they hold layers, chains or molecules. In a limit that is rich in one of the host's elements, the monolayer sets the other's, and no further compound is considered. A method in which the monolayer is unstable against its elements has no such limits. Heights count from the bent sheet, and nearest atoms are in Å from the defect's middle, with z along the normal. Moments are Hirshfeld's. A small v is a vacancy.", "notes": ["In r²SCAN+rVV10 the level to the charge +2 lies well inside the valence band, and isn't listed.", "At the charge -2, r²SCAN+rVV10 didn't hold a further electron at the defect."], "host_values": {"lattice_constants_Å": {"HSE06": [3.096], "r²SCAN+rVV10": [3.107], "rev-vdW-DF2": [3.11]}, "bonds_in_HSE06_Å": {"W–S": [2.39]}, "band_gap_eV": {"HSE06": 2.55, "screened hybrid": 3.12, "r²SCAN+rVV10": 2.11, "rev-vdW-DF2": 1.87, "r²SCAN+rVV10 with spin–orbit coupling": 1.76}, "valence_band_from_the_vacuum_eV": {"HSE06": -6.03, "screened hybrid": -6.36, "r²SCAN+rVV10": -5.87, "rev-vdW-DF2": -5.84, "r²SCAN+rVV10 with spin–orbit coupling": -5.65}, "static_screening_length_in_r²SCAN+rVV10_Å": 36.9, "formation_energy_eV_per_formula_unit": {"HSE06": -2.7, "r²SCAN+rVV10": -2.5, "rev-vdW-DF2": -2.45}}, "formation_energy_when_neutral_eV": {"from fcc Al": {"HSE06": 2.63, "r²SCAN+rVV10": 2.59, "rev-vdW-DF2": 2.1}}, "energy_released_as_the_free_neutral_atom_joins_the_sheet_eV": {"HSE06": 0.8, "r²SCAN+rVV10": 1.15, "rev-vdW-DF2": 1.25}, "charge_with_the_Fermi_level_at_mid_gap": {"HSE06": "+1", "screened hybrid": "+1", "r²SCAN+rVV10": "+1", "rev-vdW-DF2": "+1"}, "charges_stable_within_the_gap": {"HSE06": [1, 0], "screened hybrid": [1, 0, -1]}, "charge_transition_levels": [{"transition": "(+1/0)", "from_the_vacuum_eV": {"HSE06": -4.22, "screened hybrid": -4.32, "r²SCAN+rVV10": -4.4, "rev-vdW-DF2": -4.58, "r²SCAN+rVV10 with spin–orbit coupling": -4.44}, "above_the_valence_band_eV": {"HSE06": 1.81, "screened hybrid": 2.04, "r²SCAN+rVV10": 1.46, "rev-vdW-DF2": 1.27, "r²SCAN+rVV10 with spin–orbit coupling": 1.21}, "below_the_conduction_band_eV": {"HSE06": 0.74, "screened hybrid": 1.09, "r²SCAN+rVV10": 0.64, "rev-vdW-DF2": 0.61, "r²SCAN+rVV10 with spin–orbit coupling": 0.55}}, {"transition": "(0/-1)", "from_the_vacuum_eV": {"HSE06": -3.38, "screened hybrid": -3.46, "r²SCAN+rVV10": -3.58, "rev-vdW-DF2": -3.77, "r²SCAN+rVV10 with spin–orbit coupling": -3.62}, "above_the_valence_band_eV": {"HSE06": 2.66, "screened hybrid": 2.9, "r²SCAN+rVV10": 2.29, "rev-vdW-DF2": 2.08, "r²SCAN+rVV10 with spin–orbit coupling": 2.04}, "below_the_conduction_band_eV": {"HSE06": -0.1, "screened hybrid": 0.23, "r²SCAN+rVV10": -0.18, "rev-vdW-DF2": -0.2, "r²SCAN+rVV10 with spin–orbit coupling": -0.27}}], "agreement_of_the_methods": "HSE06, r²SCAN+rVV10 and rev-vdW-DF2 agree on the sign of the formation energy from the elements, and span 0.53 eV, or 20% of the largest. HSE06, screened hybrid, r²SCAN+rVV10 and rev-vdW-DF2 agree on its charge at mid-gap. From the vacuum, the 4 functionals' (+1/0) levels span 0.36 eV, or 14% of HSE06's gap. From the vacuum, the 4 functionals' (0/-1) levels span 0.39 eV, or 15% of HSE06's gap.", "states": [{"charge": 1, "method": "HSE06", "net_spin_μB": 0, "structure": "One Al lies 1.95 Å beyond the sheet's outer plane of atoms, in line with a site of W along the normal, with 3 S at 2.66 Å and 1 W at 3.51 Å.", "Bader_charges_e": ["Al +0.95"], "one_electron_levels_in_the_gap_eV": {"HSE06": ["2.34 (×2): empty, 48% on S, 44% on W, 8% on Al"], "r²SCAN+rVV10 with spin–orbit coupling": ["1.59 (×2): empty", "1.65 (×2): empty"]}, "charge_correction_eV": 0.93, "nearest_atoms": ["Al 0.00 0.00 3.56", "S 0.00 1.82 1.62", "S 1.58 -0.91 1.62", "S -1.58 -0.91 1.62", "W 0.00 0.00 0.05"], "next_states_found": [{"higher_by_eV": {"HSE06": 0.22}, "net_spin_μB": 0, "structure": "One Al lies 2.08 Å beyond the sheet's outer plane of atoms, in a hollow, with 3 S at 2.75 Å."}]}, {"charge": 0, "method": "HSE06", "net_spin_μB": 1, "structure": "One Al lies 1.97 Å beyond the sheet's outer plane of atoms, bridging two atoms, with 2 S at 2.56 Å.", "largest_moments_μB": ["Al 0.16", "W 0.06", "W 0.06", "W 0.06", "W 0.06", "W 0.06"], "Bader_charges_e": ["Al +0.82"], "one_electron_levels_in_the_gap_eV": {"HSE06": ["2.03: up, filled, 44% on S, 40% on W, 15% on Al", "2.38: down, empty, 48% on S, 44% on W, 7% on Al"], "r²SCAN+rVV10 with spin–orbit coupling": ["1.53: filled"]}, "nearest_atoms": ["Al 0.00 0.00 3.57", "S 1.27 -1.07 1.62", "S -0.30 1.64 1.62", "S -1.86 -1.08 1.62", "W -0.31 -0.18 0.04"]}, {"charge": -1, "method": "HSE06", "net_spin_μB": 0, "structure": "One Al lies 1.96 Å beyond the sheet's outer plane of atoms, bridging two atoms, with 2 S at 2.50 Å.", "Bader_charges_e": ["Al +0.76"], "one_electron_levels_in_the_gap_eV": {"HSE06": ["2.04: filled, 46% on S, 43% on W, 12% on Al"], "r²SCAN+rVV10 with spin–orbit coupling": ["1.54 (×2): filled"]}, "charge_correction_eV": 0.81, "nearest_atoms": ["Al 0.00 0.00 3.56", "S -1.08 -1.17 1.63", "S 0.48 1.52 1.63", "S 2.04 -1.18 1.62", "S -2.60 1.50 1.67", "W 0.50 -0.29 0.03"], "next_states_found": [{"higher_by_eV": {"HSE06": 0.1}, "net_spin_μB": 2, "structure": "One Al lies 1.87 Å beyond the sheet's outer plane of atoms, in line with a site of W along the normal, with 3 S at 2.58 Å and 1 W at 3.43 Å."}]}], "run_times": ["r²SCAN+rVV10 single point in our DFT code (48 atoms): 15 s on 4 vCPUs (AMD EPYC).", "r²SCAN+rVV10 rough relaxations of the search, up to eight in turn, in our DFT code, 15 runs (49 atoms): 93 to 5,829 s each on 4 vCPUs (AMD EPYC 9755).", "relaxations with a learned potential, and not DFT (49 atoms): 5 s on one shared H100.", "r²SCAN+rVV10 single point in our DFT code, 5 runs (108 to 109 atoms): 39 to 96 s each on 16 vCPUs (AMD EPYC 9755, Intel Xeon).", "r²SCAN+rVV10 relaxation in our DFT code, 13 runs (109 atoms): 68 to 470 s each on 16 vCPUs (AMD EPYC 9755, Intel Xeon 6975P-C).", "HSE06 single point in our DFT code (108 atoms): 9 s on one H200.", "HSE06 relaxation in our DFT code, 11 runs (109 atoms): 10 to 26 s each on one H100.", "HSE06 search for a lower electronic state in our DFT code, 4 runs (109 atoms): 31 to 40 s each on one H100.", "r²SCAN+rVV10 search for a lower electronic state in our DFT code, 4 runs (109 atoms): 266 to 459 s each on 16 vCPUs (AMD EPYC 9755).", "screened hybrid single point in our DFT code (108 atoms): 482 s on 16 vCPUs (AMD EPYC).", "screened hybrid single point with a search for a lower electronic state in our DFT code, 3 runs (109 atoms): 29 to 72 s each on one H100.", "rev-vdW-DF2 single point in our DFT code (108 atoms): 51 s on 16 vCPUs (AMD EPYC 9755).", "rev-vdW-DF2 relaxation with a search for a lower electronic state in our DFT code, 3 runs (109 atoms): 67 to 232 s each on 16 vCPUs (AMD EPYC 9755, Intel Xeon 6975P-C).", "r²SCAN+rVV10 spin–orbit single point in our DFT code (108 atoms): 10 s on one H100.", "r²SCAN+rVV10 spin–orbit single point with a search for a lower electronic state in our DFT code, 3 runs (109 atoms): 22 to 33 s each on one H100."]}